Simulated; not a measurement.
{"formula": "Mg4As2O", "space_group": "I4/mmm", "property": "refractive index and optical absorption", "method": {"name": "r²SCAN by independent particles, moved to HSE06's gap, without excitons, local fields, phonons or spin–orbit coupling", "program": "dft", "known_error": "In our tests on 54 crystals with direct gaps over 1.2 eV, it missed the refractive index measured below the gap by 3% on average, while Abbe numbers were about a quarter too high, and absorption near the edge was often only half the measured."}, "notes": ["The onsets share the error of HSE06's gap. In our tests on 150 semiconductors to which it gave 1 to 4 eV, HSE06 missed the measured gap by 0.3 eV on average, and was up to about 1 eV too narrow in ionic ones.", "Coordinates of k are in the reciprocal axes of the conventional cell.", "The remaining notes are on the crystal's structure and ground state.", "The gap in r²SCAN is typically 20 to 30% too narrow, by our tests."], "structure": {"cell": {"a": 4.089, "c": 13.769}, "sites": [["Mg", "4c", 0, 0.5, 0], ["Mg", "4e", 0, 0, 0.168], ["As", "4e", 0, 0, 0.3602], ["O", "2a", 0, 0, 0]], "relaxed_in": "r²SCAN", "starting_structure": "a guess, made by putting other elements into another crystal's structure, and relaxing or resizing it with learned potentials"}, "values": {"refractive_index_at_long_wavelengths": 2.82, "electronic_permittivity": 7.95, "refractive_index_at_589_nm": 3.11, "refractive_index_at_589_nm_by_polarisation": {"across c": 3.11, "along c": 3.12}, "birefringence_at_long_wavelengths": 0.011, "birefringence_at_589_nm": 0.006, "abbe_number": null, "onset_of_direct_absorption_at_1_per_μm_eV": 2.72, "onset_above_band_gap_eV": 0.94, "onset_of_direct_absorption_at_10_per_μm_eV": 3.08, "direct_absorption_at_589_nm_per_μm": 0, "efficiency_of_an_ideal_solar_cell_0.5_μm_thick_by_direct_absorption_percent": 6.6}, "ground_state": {"method": "r²SCAN", "program": "dft", "energy_above_hull_meV_per_atom": 88, "magnetic_order": "none"}, "notes_on_the_results": {"notes": ["Every transition is moved up by 0.14 eV, which makes the least direct gap 2.22 eV, as in HSE06. The band gap in HSE06 is 1.78 eV, and without phonons nothing is absorbed between the two.", "The transition across r²SCAN's least direct gap, at the zone-boundary point k = (0, 0, 1), is forbidden or nearly so: its Kane energy 2|p|²/m is under 0.01 eV. The first transition at that point whose mean Kane energy is 1 eV or more lies 0.61 eV higher.", "Direct absorption that is under 1 per μm, but can still matter in a thick piece, begins at the least direct gap of 2.22 eV.", "The polarisations' onsets lie close together: their spread, from where one reaches 1 per μm to where all do, is 0.02 eV.", "Up to 9 eV, the mean ε₂, smoothed by 0.1 eV, has a peak of 21 at 4.3 eV.", "The mean index rises by 0.2925 from 656 to 486 nm, for an Abbe number of 7.2, which doesn't count, since the crystal absorbs at or near those wavelengths.", "Sunlight (AM1.5G) offers 20.1 mA/cm² above the band gap of 1.78 eV, of which a film 500 nm thick on a mirror, with no reflection at its front, absorbs 4.9 by direct transitions. With only the radiative loss of a perfect absorber with that gap, a film's efficiency would be 6.6%. With so indirect a gap a real film also absorbs with a phonon's help, as silicon does, and could be far more efficient."]}, "run_times": {"this_property": ["HSE06 single point with band energies (7 atoms, 72 k-points, bands at 2 k-points): 12 s on 16 vCPUs (AMD EPYC).", "r²SCAN single point with independent-particle optics (7 atoms, 147 k-points, 63 bands, k·p interpolation between the k-points): 26 s on 4 vCPUs (AMD EPYC).", "r²SCAN single point with independent-particle optics (7 atoms, 147 k-points, 1 k-point for the optics, 12 empty bands): 7 s on 4 vCPUs (AMD EPYC).", "Together these used 5.4 vCPU-minutes."]}}